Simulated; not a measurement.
{"formula": "SiP4H8", "space_group": "P2_1/c", "property": "refractive index and optical absorption", "method": {"name": "r²SCAN+rVV10 by independent particles, moved to HSE06's gap, without excitons, local fields, phonons or spin–orbit coupling", "program": "dft", "known_error": "In our tests on three crystals of molecules or rare-gas atoms the refractive index was 6 to 9% too high, partly because their relaxed cells are denser than the measured ones."}, "notes": ["The onsets rest on HSE06's gap, which is too narrow in such crystals, and leave out excitons, which lower a real edge and so take back much of that error, or reverse it. In our two tests, that gap lay 0.3 and 0.4 eV above the measured edge of absorption.", "Coordinates of k are in the reciprocal axes of the conventional cell.", "The remaining notes are on the crystal's structure and ground state.", "In a crystal of molecules, the gap in r²SCAN+rVV10 was typically 35 to 45% narrower than by G₀W₀ in our tests."], "structure": {"cell": {"a": 9.838, "b": 7.228, "c": 10.923, "beta": 103.37}, "sites": [["Si", "4e", 0.2542, 0.0576, 0.371], ["P", "4e", 0.0755, 0.0228, 0.2004], ["P", "4e", 0.197, 0.5851, 0.0378], ["P", "4e", 0.3039, 0.1412, 0.9231], ["P", "4e", 0.4464, 0.5759, 0.8289], ["H", "4e", -0.0209, 0.13, 0.2498], ["H", "4e", 0.1181, 0.1732, 0.1342], ["H", "4e", 0.0749, 0.6703, 0.9643], ["H", "4e", 0.281, 0.7441, 0.0341], ["H", "4e", 0.2834, 0.0814, 0.796], ["H", "4e", 0.3786, 0.7457, 0.7862], ["H", "4e", 0.4224, 0.4989, 0.7058], ["H", "4e", 0.4508, 0.1622, 0.9395]], "relaxed_in": "r²SCAN+rVV10", "starting_structure": "a calculated one from the Materials Project"}, "values": {"refractive_index_at_long_wavelengths": 1.98, "electronic_permittivity": 3.94, "refractive_index_at_589_nm": 2.05, "refractive_index_at_589_nm_by_polarisation": {"at 38° from a": 2.03, "along b": 2.04, "at 51° from c": 2.08}, "birefringence_at_long_wavelengths": 0.045, "birefringence_at_589_nm": 0.056, "abbe_number": 21, "onset_of_direct_absorption_at_1_per_μm_eV": 4.45, "onset_above_band_gap_eV": 0.15, "onset_of_direct_absorption_at_10_per_μm_eV": 4.83, "direct_absorption_at_589_nm_per_μm": 0, "efficiency_of_an_ideal_solar_cell_0.5_μm_thick_by_direct_absorption_percent": 0.0}, "ground_state": {"method": "r²SCAN+rVV10", "program": "dft", "energy_above_hull_meV_per_atom": 22, "magnetic_order": "none"}, "notes_on_the_results": {"notes": ["Every transition is moved up by 0.70 eV, which makes the least direct gap 4.45 eV, as in HSE06. The band gap in HSE06 is 4.29 eV, and without phonons nothing is absorbed between the two.", "The transition across r²SCAN+rVV10's least direct gap, at a point near k = (0.54, 0, −0.32), is weak: its Kane energy 2|p|²/m is 0.45 eV, as a mean over polarisations. That is summed over the 2 transitions within about 0.03 eV of the lowest. The first transition at that point whose mean Kane energy is 1 eV or more lies 0.91 eV higher.", "Some polarisation reaches 1 per μm at 4.45 eV, and at 4.64 eV all of them do, a spread of 0.20 eV. The first polarisation lies at 42° from c and the last at 33° from a, 86° apart.", "Up to 11 eV, the mean ε₂, smoothed by 0.1 eV, has peaks of 6.8 at 6.5 eV and 5.8 at 8.3 eV."]}, "run_times": {"this_property": ["HSE06 single point with band energies (52 atoms, 8 k-points, bands at 7 k-points): 25 s on 32 vCPUs (AMD EPYC).", "r²SCAN+rVV10 single point with independent-particle optics (52 atoms, 24 k-points, 12-point k-mesh for the optics, 223 bands, k·p interpolation between the k-points): 39 s on 16 vCPUs (AMD EPYC).", "r²SCAN+rVV10 single point with independent-particle optics (52 atoms, 24 k-points, 1 k-point for the optics, 91 empty bands): 26 s on 16 vCPUs (AMD EPYC).", "Together these used 31 vCPU-minutes."]}}